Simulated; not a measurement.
{"formula": "ZnO", "space_group": "P6_3mc", "property": "the elastic constants, and the bulk, shear and Young's moduli", "method": {"name": "small strains, starting from the crystal as relaxed in PBEsol", "program": "our DFT code", "run_in": "PBEsol", "as_run": ["Our DFT code strained the relaxed crystal, in PBEsol."], "in_general": "The cell is strained slightly along each independent direction, its atoms are relaxed, and the elastic constants are read from the stresses, in the ground state's own method and magnetic order. The moduli are Hill's means for a dense polycrystal at 0 K. They say how a perfect crystal gives at first, and nothing of when it yields or breaks. Our DFT code, VASP or ABINIT gives the forces and stresses, and our own scripts fit the constants to them. Outside our DFT code they also relax the atoms, and they correct VASP's stress for its cutoff."}, "notes": ["Our DFT code strained the relaxed crystal, in PBEsol."], "structure": {"cell": {"a": 3.23, "c": 5.213}, "sites": [["Zn", "2b", "1/3", "2/3", 0], ["O", "2b", "1/3", "2/3", 0.379]], "relaxed_in": "PBEsol", "starting_structure": "a measured one from the Crystallography Open Database"}, "values": {"bulk_modulus_in_GPa": 145, "shear_modulus_in_GPa": 41, "Young's_modulus_in_GPa": 112}, "notes_on_the_results": {"notes": ["Elastic constants in GPa (atoms relaxed under strains of about 1%, x along a and y in the plane of a and b): C₁₁ = 203, C₁₂ = 124, C₁₃ = 109, C₃₃ = 216, C₄₄ = 36.2.", "A polycrystal, by Hill's mean: bulk modulus 145 GPa, shear modulus 40.7 GPa, Young's modulus 112 GPa, Poisson's ratio 0.37."]}, "run_times": {"this_calculation": ["Our DFT code, PBEsol relaxation in a fixed cell for the elastic constants, 4 runs (4 atoms, 1,352 k-points): from 11 s (3 steps) to 2.0 min (4 steps) on 4 vCPUs (Intel Xeon), summing to 3.5 min."]}}